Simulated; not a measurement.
{"material": "amorphous SiO₂/largely crystalline HfO₂ with an oxide layer of 75% Ga and 25% Ti", "family": "dipole layers between amorphous silica and largely crystalline hafnia", "design": {"dopant": "Ga", "codopant": "Ti", "share": 25}, "added_cations_1e14_per_cm2": {"Ga": 5.44, "Ti": 1.81}, "method": "Learned potentials made this structure. NEP89 quenched the two films, and PET-MAD relaxed them, and then, with every mass set to 25 u, melted the middle of the stack at 5000 K, held it at 3200 K for 4.5 ps, cooled it to 1400 K in 9 ps and then to 100 K, and relaxed it. r²SCAN at 500 eV (PAW, Γ point, dipole correction) then relaxed it for up to 12 steps, towards 0.12 eV/Å. Atoms tagged 0 stayed where the potentials put them, and those tagged 2 moved as one body. The undoped stacks' and crystalline oxides' values were calculated beforehand in the DFT code, with the same PAW files. A threshold shift is the vacuum step of a blank, which is the same stack with a layer of HfO₂, less this stack's.", "check_against_measurements": "This method missed its check: for six elements, differences between mean shifts were 0.32 V off, where 0.25 was allowed and predicting no change gives 0.44. That supports a large change's direction, and not its size. The other quantities are unchecked. No measured shift was compared for Ga. Measured with Ti alone, in other stacks: about +0.25 V for 1 nm of its oxide (Maeng et al., Applied Physics Letters 96, 082905, 2010).", "limits": "There is no silicon channel, gate metal or fixed charge, and the layer was put at the interface by hand. The potentials have no explicit long-range electrostatics. PET-MAD's energies favour large dipoles more than r²SCAN's do, so it probably exaggerates differences between layers. The slab's free faces can set its gap. The melt's height is fixed by an assumed volume for each oxide, which the added thickness mostly repeats.", "note": "This is one small glass. Its step scatters from glass to glass by 0.6 to 1.2 V, depending on the layer, so only the mean of many is a prediction. A state's shares are as the DFT code divides it among the atoms, and another division would give other shares.", "zero_of_the_shifts": "The blank only adds HfO₂ to HfO₂, which should shift nothing, yet its vacuum step lies 0.26 ± 0.05 V from that of the stack with no layer, for an unknown cause. So the zero of these shifts is unsure by about that much, and those from the blank were mostly more negative than the measured ones.", "threshold_shift_of_all_cells_V": {"mean": 0.077, "standard_error": 0.066, "cells": 128, "mean_from_the_stack_with_no_layer": 0.342}, "r2SCAN": {"vacuum_step_hafnia_less_silica_eV": -1.724, "slab_gap_eV": 3.528, "highest_filled_state_shares": {"O": 0.92, "Si": 0.0, "Hf": 0.01, "Ga": 0.05, "Ti": 0.02}, "lowest_empty_state_shares": {"O": 0.21, "Si": 0.0, "Hf": 0.02, "Ga": 0.03, "Ti": 0.75}, "threshold_shift_V": 0.708, "largest_force_left_eV_per_angstrom": 0.085, "dopants": {"Ga": {"effective_coordination_number": 4.19, "oxygen_bond_angstrom": 1.887, "share_of_its_oxygens_on_Si": 0.25, "share_of_its_oxygens_on_Hf": 0.6}, "Ti": {"effective_coordination_number": 3.95, "oxygen_bond_angstrom": 1.857, "share_of_its_oxygens_on_Si": 0.29, "share_of_its_oxygens_on_Hf": 0.43}}, "Si_O_Si_bridges": 45, "oxygens_on_one_Si": 6, "O_O_bonds": 0}, "structure_from_the_learned_potentials": {"cell_angstrom": [10.5, 10.5, 29.0], "elements": "O Si O O O Si Si Si Si O O Si O O O O Si O O O O O O Si O Si O O O O O Si O O O O Si O O Si O O Si O Si Si O O O Si Si Si Si O Si Si O Si O O O Si Si O O O O O O O O O O Hf O O O Hf Hf Hf O O O Hf O O O O Hf Hf Hf Hf O Hf Hf O O O O O Hf Hf O O O Hf Hf Hf O O O O O O O Hf O O O O O O O Hf O O Hf Hf Hf O O Hf O O O O Hf O O O O O O Hf Ga O Ti Ga Ga O O O O O Ga Ti O O O O O O O Ga Ga", "tags": "100111011111110000011000110101110111101010111000010100011101000001110001222211122121211111112122112221212221222211121112211212122111221122112212111111111111111111111", "positions_angstrom": [[6.635, 9.872, 12.165], [4.524, 10.298, 6.055], [1.972, 4.996, 6.601], [3.035, 0.048, 9.795], [1.94, 4.071, 10.94], [5.032, 2.102, 12.052], [3.104, 3.962, 7.172], [1.378, 3.728, 12.44], [8.089, 9.898, 11.447], [1.097, 8.919, 10.113], [8.638, 6.013, 12.42], [1.668, 10.327, 10.637], [4.401, 0.59, 11.978], [7.106, 4.347, 11.05], [4.598, 0.019, 7.693], [3.506, 0.895, 5.392], [0.924, 6.164, 7.067], [7.426, 4.479, 6.448], [9.435, 8.549, 8.765], [4.128, 6.226, 13.609], [1.822, 10.395, 12.234], [1.912, 10.171, 6.997], [0.801, 6.593, 8.636], [9.848, 1.529, 6.4], [10.496, 7.614, 13.484], [10.222, 6.407, 12.473], [3.828, 8.836, 5.831], [9.197, 0.275, 12.286], [4.62, 3.964, 6.504], [5.214, 2.375, 13.659], [3.987, 5.835, 10.957], [0.145, 7.727, 9.604], [3.237, 8.404, 8.35], [6.552, 1.936, 11.509], [6.205, 6.84, 12.146], [7.506, 1.927, 18.654], [5.121, 9.671, 11.621], [7.57, 10.186, 7.649], [7.841, 3.296, 13.429], [2.565, 8.672, 6.875], [0.514, 0.972, 10.325], [9.697, 3.078, 6.806], [7.659, 3.063, 11.837], [8.379, 8.322, 11.387], [7.647, 6.866, 11.452], [2.15, 1.126, 6.275], [9.974, 0.565, 7.713], [9.91, 5.659, 6.683], [6.497, 2.114, 7.036], [3.432, 4.402, 10.329], [7.138, 0.727, 6.465], [9.994, 1.474, 11.477], [8.919, 4.444, 7.154], [8.658, 4.427, 8.773], [4.135, 9.626, 8.978], [7.304, 4.867, 9.542], [5.328, 9.366, 10.011], [4.592, 6.787, 12.166], [6.092, 4.233, 8.651], [4.226, 8.397, 12.102], [2.488, 2.455, 7.171], [8.942, 10.105, 8.531], [6.124, 3.7, 7.107], [1.508, 7.546, 6.393], [8.492, 1.073, 5.62], [7.432, 6.454, 9.871], [8.355, 0.064, 9.984], [10.491, 6.795, 10.92], [3.309, 4.565, 8.637], [6.03, 0.002, 5.519], [0.724, 1.404, 5.542], [4.324, 3.18, 11.022], [3.629, 2.758, 21.79], [5.379, 3.875, 22.071], [0.133, 5.285, 21.589], [5.373, 5.246, 23.54], [3.633, 3.666, 18.126], [6.957, 0.226, 19.467], [7.24, 5.665, 19.438], [7.132, 1.292, 23.181], [7.13, 0.035, 21.599], [10.184, 1.93, 18.798], [1.878, 10.495, 23.553], [5.638, 2.911, 18.208], [7.127, 8.009, 21.782], [5.738, 2.242, 16.271], [1.852, 9.357, 19.991], [8.112, 1.058, 15.171], [2.107, 7.419, 17.279], [3.476, 10.472, 19.393], [0.197, 5.609, 19.402], [1.653, 2.754, 18.32], [3.618, 5.286, 21.59], [1.784, 0.074, 16.334], [8.883, 3.873, 22.074], [8.876, 5.248, 23.541], [0.261, 9.813, 17.754], [2.934, 0.997, 17.673], [8.885, 10.496, 23.551], [5.38, 10.496, 23.554], [5.377, 9.126, 22.081], [3.651, 5.185, 19.487], [3.626, 0.034, 21.597], [8.976, 2.622, 11.007], [0.132, 2.758, 21.792], [3.623, 6.537, 23.175], [1.88, 3.876, 22.078], [0.275, 0.21, 19.553], [0.131, 0.036, 21.593], [0.126, 8.01, 21.785], [5.383, 2.438, 23.6], [1.872, 7.689, 23.604], [9.05, 6.814, 19.666], [1.829, 4.125, 19.972], [5.373, 9.306, 19.817], [3.631, 1.289, 23.181], [5.453, 4.131, 19.977], [8.87, 9.633, 19.761], [5.425, 7.4, 16.043], [1.882, 2.438, 23.608], [5.378, 7.686, 23.603], [1.497, 8.6, 15.736], [5.155, 1.278, 19.327], [7.125, 6.539, 23.17], [8.872, 4.263, 19.89], [7.122, 5.284, 21.585], [5.534, 8.138, 17.884], [8.878, 9.126, 22.077], [0.132, 1.287, 23.181], [5.702, 10.013, 15.221], [1.96, 1.406, 19.838], [9.08, 8.267, 18.06], [7.134, 2.76, 21.787], [8.873, 7.688, 23.602], [8.872, 8.796, 15.906], [0.188, 4.253, 17.967], [1.876, 9.126, 22.078], [3.625, 8.009, 21.791], [2.137, 6.51, 19.141], [3.496, 8.877, 17.821], [1.876, 5.246, 23.551], [8.881, 2.439, 23.608], [3.196, 6.005, 16.458], [0.126, 6.54, 23.174], [1.917, 1.194, 13.487], [3.078, 0.661, 14.868], [4.692, 5.965, 15.325], [7.405, 9.999, 15.771], [4.884, 1.101, 14.983], [7.054, 9.688, 17.706], [8.705, 3.228, 16.217], [0.123, 7.036, 17.688], [6.069, 4.696, 15.3], [5.157, 6.537, 19.07], [9.747, 1.706, 15.614], [7.091, 3.204, 15.129], [0.364, 0.268, 14.691], [7.35, 7.192, 18.006], [0.562, 5.052, 12.899], [0.877, 1.965, 16.452], [7.106, 4.346, 17.977], [0.366, 2.345, 12.572], [2.472, 3.01, 13.395], [10.384, 8.849, 14.764], [8.899, 3.244, 18.207]]}, "structure_after_r2SCAN": {"cell_angstrom": [10.5, 10.5, 29.0], "elements": "O Si O O O Si Si Si Si O O Si O O O O Si O O O O O O Si O Si O O O O O Si O O O O Si O O Si O O Si O Si Si O O O Si Si Si Si O Si Si O Si O O O Si Si O O O O O O O O O O Hf O O O Hf Hf Hf O O O Hf O O O O Hf Hf Hf Hf O Hf Hf O O O O O Hf Hf O O O Hf Hf Hf O O O O O O O Hf O O O O O O O Hf O O Hf Hf Hf O O Hf O O O O Hf O O O O O O Hf Ga O Ti Ga Ga O O O O O Ga Ti O O O O O O O Ga Ga", "tags": "100111011111110000011000110101110111101010111000010100011101000001110001222211122121211111112122112221212221222211121112211212122111221122112212111111111111111111111", "positions_angstrom": [[6.622, 9.927, 12.16], [4.524, 10.298, 6.055], [1.972, 4.996, 6.601], [3.023, 0.043, 9.763], [1.917, 4.126, 10.888], [5.052, 2.155, 11.939], [3.104, 3.962, 7.172], [1.353, 3.762, 12.375], [8.072, 9.922, 11.433], [1.106, 8.867, 10.128], [8.59, 6.062, 12.445], [1.66, 10.297, 10.595], [4.401, 0.65, 11.908], [7.127, 4.384, 11.024], [4.598, 0.019, 7.693], [3.506, 0.895, 5.392], [0.924, 6.164, 7.067], [7.426, 4.479, 6.448], [9.435, 8.549, 8.765], [4.059, 6.235, 13.513], [1.83, 10.385, 12.183], [1.912, 10.171, 6.997], [0.801, 6.593, 8.636], [9.848, 1.529, 6.4], [10.555, 7.637, 13.379], [10.185, 6.411, 12.434], [3.828, 8.836, 5.831], [9.198, 0.297, 12.25], [4.62, 3.964, 6.504], [5.277, 2.463, 13.526], [3.956, 5.898, 10.888], [0.127, 7.713, 9.592], [3.237, 8.404, 8.35], [6.553, 1.956, 11.354], [6.164, 6.874, 12.099], [7.597, 2.065, 18.433], [5.113, 9.714, 11.604], [7.57, 10.186, 7.649], [7.921, 3.279, 13.289], [2.565, 8.672, 6.875], [0.508, 0.932, 10.266], [9.697, 3.078, 6.806], [7.68, 3.052, 11.714], [8.347, 8.348, 11.384], [7.619, 6.891, 11.435], [2.15, 1.126, 6.275], [9.974, 0.565, 7.713], [9.91, 5.659, 6.683], [6.497, 2.114, 7.036], [3.412, 4.452, 10.298], [7.138, 0.727, 6.465], [9.994, 1.473, 11.402], [8.919, 4.444, 7.154], [8.658, 4.427, 8.773], [4.135, 9.626, 8.978], [7.301, 4.899, 9.515], [5.336, 9.381, 10.003], [4.552, 6.838, 12.1], [6.092, 4.233, 8.651], [4.201, 8.45, 12.077], [2.488, 2.455, 7.171], [8.942, 10.105, 8.531], [6.124, 3.7, 7.107], [1.508, 7.546, 6.393], [8.492, 1.073, 5.62], [7.42, 6.486, 9.845], [8.348, 0.074, 9.97], [10.396, 6.753, 10.866], [3.309, 4.565, 8.637], [6.03, 0.002, 5.519], [0.724, 1.404, 5.542], [4.313, 3.234, 10.958], [3.713, 2.927, 21.511], [5.463, 4.043, 21.792], [0.217, 5.453, 21.31], [5.457, 5.414, 23.261], [3.733, 3.798, 17.874], [7.045, 0.36, 19.208], [7.296, 5.811, 19.156], [7.216, 1.46, 22.902], [7.214, 0.204, 21.32], [10.269, 2.07, 18.548], [1.962, 10.664, 23.274], [5.716, 3.044, 17.996], [7.211, 8.177, 21.503], [5.838, 2.317, 16.088], [1.947, 9.511, 19.717], [8.206, 1.156, 15.01], [2.18, 7.561, 17.086], [3.575, 10.62, 19.127], [0.272, 5.747, 19.132], [1.758, 2.896, 18.049], [3.702, 5.454, 21.311], [1.897, 0.163, 16.139], [8.967, 4.042, 21.795], [8.96, 5.417, 23.262], [0.359, 9.919, 17.512], [3.068, 1.146, 17.418], [8.969, 10.664, 23.272], [5.464, 10.665, 23.275], [5.461, 9.295, 21.802], [3.724, 5.35, 19.196], [3.71, 0.203, 21.318], [8.985, 2.604, 10.878], [0.216, 2.927, 21.513], [3.707, 6.705, 22.896], [1.964, 4.044, 21.799], [0.355, 0.353, 19.287], [0.215, 0.205, 21.314], [0.21, 8.179, 21.506], [5.467, 2.607, 23.322], [1.956, 7.858, 23.326], [9.108, 6.953, 19.408], [1.916, 4.277, 19.693], [5.455, 9.448, 19.538], [3.715, 1.458, 22.902], [5.532, 4.307, 19.707], [8.957, 9.777, 19.505], [5.504, 7.484, 15.772], [1.966, 2.607, 23.329], [5.462, 7.855, 23.324], [1.604, 8.694, 15.507], [5.251, 1.424, 19.108], [7.209, 6.708, 22.891], [8.955, 4.409, 19.615], [7.206, 5.453, 21.306], [5.62, 8.287, 17.586], [8.962, 9.295, 21.798], [0.216, 1.456, 22.902], [5.768, 10.08, 15.086], [2.041, 1.55, 19.556], [9.156, 8.384, 17.819], [7.218, 2.928, 21.508], [8.957, 7.857, 23.323], [8.964, 8.893, 15.683], [0.285, 4.394, 17.694], [1.96, 9.295, 21.799], [3.709, 8.178, 21.512], [2.199, 6.686, 18.952], [3.573, 9.034, 17.54], [1.96, 5.415, 23.272], [8.965, 2.608, 23.329], [3.295, 6.107, 16.392], [0.21, 6.709, 22.896], [1.982, 1.247, 13.349], [3.185, 0.713, 14.676], [4.743, 6.015, 15.186], [7.504, 10.085, 15.536], [4.968, 1.171, 14.827], [7.153, 9.808, 17.462], [8.81, 3.335, 15.998], [0.198, 7.154, 17.451], [6.13, 4.772, 15.11], [5.234, 6.7, 18.795], [9.846, 1.819, 15.396], [7.169, 3.285, 14.973], [0.45, 0.351, 14.526], [7.422, 7.317, 17.721], [0.512, 5.054, 12.861], [0.984, 2.06, 16.224], [7.179, 4.477, 17.711], [0.366, 2.372, 12.472], [2.472, 3.063, 13.308], [10.487, 8.949, 14.569], [8.991, 3.374, 17.961]]}, "run_times": ["melt and quench of 2 cells with the learned potential PET-MAD, 64 runs (165 atoms): 2,139 to 5,651 s each on 4 vCPUs (AMD EPYC, Intel Xeon).", "r²SCAN relaxation, 128 runs (165 atoms): 107 to 778 s each on 16 vCPUs (AMD EPYC, Intel Xeon).", "HSE06 single point, 4 runs (165 atoms): 545 to 797 s each on 16 vCPUs (AMD EPYC)."]}